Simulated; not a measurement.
{"formula": "SrFe4As12", "space_group": "Im-3", "property": "altermagnetism and spin splitting", "method": {"name": "r²SCAN", "program": "dft", "known_error": "Its classing of a given order agreed with a second analysis for all 137 antiferromagnets in our tests, so it is as sure as the calculated order and structure."}, "notes": ["The remaining notes are on the crystal's structure and ground state.", "r²SCAN puts the magnetic metals Cr, Fe and Co too low in energy beside many of their compounds, so one that has been made can seem unstable, most of all where that element is among its competing phases.", "r²SCAN can give a metal moments that are too large, or that the real one lacks, and can choose the wrong order."], "caution": "Some of these results are doubtful; see the notes after them.", "structure": {"cell": {"a": 8.343}, "sites": [["Sr", "2a", 0, 0, 0], ["Fe", "8c", 0.25, 0.25, 0.25], ["As", "24g", 0, 0.1537, 0.3462]], "relaxed_in": "r²SCAN", "starting_structure": "a calculated one from the Alexandria database"}, "values": {"is_altermagnet": false, "largest_spin_moment_within_a_sphere_μB": 1.16}, "ground_state": {"method": "r²SCAN", "program": "dft", "energy_above_hull_meV_per_atom": 7, "magnetic_order": "antiferromagnetic", "kind_of_order_is_decided_in_this_method": false}, "notes_on_the_results": {"notes": ["In the calculated order, spins are parallel out to 4.17 Å, and opposed in half of the Fe–Fe pairs at 5.90 Å and in half at 7.23 Å. The real crystal's pattern can be another.", "It isn't an altermagnet, since a translation takes one spin's atoms to the other's, which makes the two spins' bands the same at every k-point. It isn't ranked against other sorts of order, since a lower state was reached in which they weren't tried.", "The remaining notes are on the crystal's structure and ground state.", "The magnetic order is undecided, since a last start reached a state below the one that is given, and no other orders were tried there.", "Relaxed from the opposed order's symmetrised structure and larger moments, the crystal reaches a state with parallel spins that lies 3.3 meV per magnetic atom below the state that is given. So it would distort, and the values are the undistorted crystal's.", "In its magnetic order, a distortion strains the crystal by up to 0.3% and shifts atoms by up to 0.04 Å, which is averaged out in the structure that is given."]}}